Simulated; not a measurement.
{"formula": "FrBi(SeO4)2", "space_group": "R-3", "property": "refractive index and optical absorption", "method": {"name": "r²SCAN with spin–orbit coupling, by independent particles, with the shift that would give HSE06's gap without the coupling, and without excitons, local fields or phonons", "program": "dft", "known_error": "In our tests it missed 15 measured gaps of compounds of Tl, Pb or Bi by 0.4 eV on average, mostly too low, and eight refractive indices were 4% too high."}, "notes": ["Each transition is smeared by 0.1 eV, which limits how well an onset is placed.", "The remaining notes are on the crystal's structure and ground state.", "Nearly all the compounds of Fr from which the hull is built are copies of like elements' compounds, so a missing competing phase is likelier than usual.", "With spin–orbit coupling a gap in r²SCAN is usually too narrow, so it needn't be nearer the real one than the gap without."], "structure": {"cell": {"a": 5.366, "c": 27.639}, "sites": [["Fr", "3a", 0, 0, 0], ["Bi", "3b", 0, 0, 0.5], ["Se", "6c", 0, 0, 0.2379], ["O", "6c", 0, 0, 0.2965], ["O", "18f", 0.0058, 0.2934, 0.2173]], "relaxed_in": "r²SCAN", "starting_structure": "a guess, made by putting other elements into another crystal's structure, with its cell estimated from like compounds, by learned potentials and a fit to DFT's volumes"}, "values": {"refractive_index_at_long_wavelengths": 1.75, "electronic_permittivity": 3.07, "refractive_index_at_589_nm": 1.79, "refractive_index_at_589_nm_by_polarisation": {"across c": 1.79, "along c": 1.81}, "birefringence_at_long_wavelengths": 0.018, "birefringence_at_589_nm": 0.02, "abbe_number": 24, "onset_of_direct_absorption_at_1_per_μm_eV": 4.38, "onset_above_band_gap_eV": 0.03, "onset_of_direct_absorption_at_10_per_μm_eV": 4.53, "direct_absorption_at_589_nm_per_μm": 0, "efficiency_of_an_ideal_solar_cell_0.5_μm_thick_by_direct_absorption_percent": 0.0}, "ground_state": {"method": "r²SCAN", "program": "dft", "energy_above_hull_meV_per_atom": 0, "magnetic_order": "none"}, "notes_on_the_results": {"notes": ["Every transition is moved up by 0.93 eV, which without the coupling would make the least direct gap 4.82 eV, as in HSE06. The coupling narrows r²SCAN's least direct gap by 0.44 eV, to 3.46 eV, which the shift makes 4.38 eV. It narrows r²SCAN's band gap by 0.43 eV, and the same change turns the 4.78 eV in HSE06 into 4.35 eV.", "The polarisations' onsets lie close together: their spread, from where one reaches 1 per μm to where all do, is 0.02 eV.", "Up to 11 eV, the mean ε₂, smoothed by 0.1 eV, has 6 peaks, of which the lowest in energy and the most prominent are 3.0 at 4.7 eV, 2.6 at 5.9 eV, 3.6 at 6.5 eV and 3.1 at 7.5 eV.", "Without the coupling, by the same functional and shift, absorption would reach 1 per μm at 4.84 eV, which is 0.06 eV above its band gap of 4.78 eV; the spread between polarisations would be 0.33 eV; the index at 589 nm would be 1.81; the Abbe number would be 32.0; a film's efficiency would be 0.0%.", "The remaining notes are on the crystal's structure and ground state.", "Without spin–orbit coupling, a wide gap in r²SCAN of an oxide of Bi is typically within about 10% of the measured edge of absorption."]}, "run_times": {"this_property": ["r²SCAN single point (12 atoms, 49 k-points): 9 s on 4 vCPUs (AMD EPYC).", "HSE06 single point with band energies (12 atoms, 25 k-points, bands at 4 k-points): 20 s on 16 vCPUs (AMD EPYC).", "r²SCAN+SOC single point with band energies (12 atoms, 49 k-points, with a search for the band edges over many further k-points): 1.8 min on 16 vCPUs (AMD EPYC).", "r²SCAN+SOC single point with independent-particle optics (12 atoms, 108 k-points, 2,916-point k-mesh for the optics, 92 empty bands): 27 min on 16 vCPUs (AMD EPYC).", "r²SCAN single point with independent-particle optics (12 atoms, 108 k-points, 2,916-point k-mesh for the optics, 46 empty bands): 2.0 min on 16 vCPUs (AMD EPYC).", "r²SCAN single point with independent-particle optics (12 atoms, 81 k-points, 46 empty bands, k·p interpolation between the k-points): 7.5 min on 4 vCPUs (AMD EPYC).", "Together these used 8.9 vCPU-hours."]}}